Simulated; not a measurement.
{"material": "amorphous SiO₂/largely crystalline HfO₂ with an oxide layer of 50% Ba and 50% W", "family": "dipole layers between amorphous silica and largely crystalline hafnia", "design": {"dopant": "Ba", "codopant": "W", "share": 50}, "added_cations_1e14_per_cm2": {"Ba": 3.63, "W": 3.63}, "method": "Learned potentials made this structure. NEP89 quenched the two films, and PET-MAD relaxed them, and then, with every mass set to 25 u, melted the middle of the stack at 5000 K, held it at 3200 K for 4.5 ps, cooled it to 1400 K in 9 ps and then to 100 K, and relaxed it. r²SCAN at 500 eV (PAW, Γ point, dipole correction) then relaxed it for up to 12 steps, towards 0.12 eV/Å. Atoms tagged 0 stayed where the potentials put them, and those tagged 2 moved as one body. The undoped stacks' and crystalline oxides' values were calculated beforehand in the DFT code, with the same PAW files. A threshold shift is the vacuum step of a blank, which is the same stack with a layer of HfO₂, less this stack's.", "check_against_measurements": "This method missed its check: for six elements, differences between mean shifts were 0.32 V off, where 0.25 was allowed and predicting no change gives 0.44. That supports a large change's direction, and not its size. The other quantities are unchecked. No measured shift was compared for Ba. No measured shift was compared for W.", "limits": "There is no silicon channel, gate metal or fixed charge, and the layer was put at the interface by hand. The potentials have no explicit long-range electrostatics. PET-MAD's energies favour large dipoles more than r²SCAN's do, so it probably exaggerates differences between layers. The slab's free faces can set its gap. The melt's height is fixed by an assumed volume for each oxide, which the added thickness mostly repeats.", "note": "This is one small glass. Its step scatters from glass to glass by 0.6 to 1.2 V, depending on the layer, so only the mean of many is a prediction. A state's shares are as the DFT code divides it among the atoms, and another division would give other shares.", "zero_of_the_shifts": "The blank only adds HfO₂ to HfO₂, which should shift nothing, yet its vacuum step lies 0.26 ± 0.05 V from that of the stack with no layer, for an unknown cause. So the zero of these shifts is unsure by about that much, and those from the blank were mostly more negative than the measured ones.", "threshold_shift_of_all_cells_V": {"mean": -0.804, "standard_error": 0.086, "cells": 128, "mean_from_the_stack_with_no_layer": -0.54}, "r2SCAN": {"vacuum_step_hafnia_less_silica_eV": 0.043, "slab_gap_eV": 2.389, "highest_filled_state_shares": {"O": 0.95, "Si": 0.0, "Hf": 0.05, "Ba": 0.0, "W": 0.0}, "lowest_empty_state_shares": {"O": 0.4, "Si": 0.02, "Hf": 0.0, "Ba": 0.01, "W": 0.57}, "threshold_shift_V": -1.687, "largest_force_left_eV_per_angstrom": 0.332, "dopants": {"Ba": {"effective_coordination_number": 5.69, "oxygen_bond_angstrom": 2.693, "share_of_its_oxygens_on_Si": 0.24, "share_of_its_oxygens_on_Hf": 0.52}, "W": {"effective_coordination_number": 4.12, "oxygen_bond_angstrom": 1.812, "share_of_its_oxygens_on_Si": 0.17, "share_of_its_oxygens_on_Hf": 0.39}}, "Si_O_Si_bridges": 45, "oxygens_on_one_Si": 6, "O_O_bonds": 0}, "structure_from_the_learned_potentials": {"cell_angstrom": [10.5, 10.5, 30.0], "elements": "O O O O O O Si Si Si O O O Si O Si Si Si Si O O O O O Si O O O Si O O Si O O O Si O O O Si O O Si O O O O O Si Si O Si O O O O O Si O O Si O Si O Si Si Si O O Si O O O O Hf Hf O Hf Hf O O Hf O O O Hf O O O O O O O Hf O Hf O O O O O Hf Hf O O O Hf Hf Hf O Hf O Hf O O O Hf O Hf O O O O O Hf O O O O O Hf O O Hf O Hf O O O Hf O O Hf Hf O Ba W O O O O O O O O W Ba W O Ba O O O O Ba O O W O", "tags": "110011000000110100011000011101011011011011000001000010111000010101010111122221121222212121222121212221222112111121121212212111122212111111112212111111111111111111111111", "positions_angstrom": [[10.252, 7.542, 14.22], [2.269, 5.481, 10.257], [2.245, 6.961, 5.864], [9.739, 0.756, 5.078], [0.984, 1.107, 10.932], [7.352, 9.843, 9.815], [4.377, 3.445, 6.646], [8.325, 4.834, 6.426], [2.793, 5.748, 6.792], [3.972, 4.904, 6.013], [1.731, 2.239, 8.716], [9.006, 8.667, 5.405], [7.799, 9.41, 11.332], [3.626, 8.835, 18.669], [6.05, 4.673, 8.654], [5.046, 10.376, 11.969], [5.438, 9.182, 6.482], [8.047, 7.608, 6.202], [8.058, 1.578, 6.848], [3.058, 2.703, 10.929], [3.392, 7.665, 10.639], [2.16, 9.079, 7.615], [0.265, 2.458, 6.654], [9.608, 6.411, 8.437], [4.755, 3.789, 8.206], [5.532, 3.447, 11.478], [2.411, 7.28, 13.196], [0.388, 10.145, 11.109], [3.973, 8.956, 5.806], [7.19, 4.136, 9.698], [6.451, 1.424, 6.726], [4.89, 0.056, 10.364], [6.172, 6.125, 15.67], [10.213, 9.863, 7.285], [0.717, 5.261, 10.783], [0.557, 3.643, 10.675], [1.187, 9.284, 5.207], [2.52, 1.382, 14.898], [4.197, 2.754, 12.043], [9.506, 5.06, 7.538], [9.948, 5.9, 9.96], [0.967, 6.581, 13.671], [5.422, 9.258, 8.125], [1.712, 4.614, 7.264], [3.032, 2.526, 6.532], [6.487, 8.022, 6.076], [5.645, 2.652, 6.014], [3.583, 6.327, 9.685], [9.346, 2.083, 5.988], [3.34, 6.514, 8.105], [2.411, 8.58, 6.079], [6.914, 4.845, 7.273], [6.592, 10.0, 12.31], [8.411, 7.38, 7.811], [0.26, 9.425, 9.703], [9.297, 10.395, 11.737], [1.592, 2.454, 10.305], [0.404, 7.352, 8.208], [8.251, 6.157, 5.489], [1.647, 2.975, 7.286], [6.047, 0.08, 5.922], [2.812, 8.336, 12.022], [5.942, 1.275, 8.259], [7.076, 3.288, 11.062], [10.173, 9.781, 5.664], [5.954, 10.384, 9.149], [8.738, 3.546, 5.504], [4.04, 9.249, 12.548], [0.667, 8.96, 8.228], [5.164, 5.777, 9.625], [1.435, 9.239, 11.94], [4.595, 1.287, 12.618], [5.321, 2.087, 15.37], [2.044, 4.491, 23.39], [9.041, 4.485, 23.396], [0.292, 0.349, 23.098], [0.297, 7.074, 24.492], [8.978, 8.377, 18.97], [5.709, 9.608, 21.334], [7.295, 5.6, 23.111], [0.49, 0.215, 20.771], [7.295, 0.351, 23.105], [5.546, 5.93, 24.922], [0.276, 3.071, 22.907], [3.793, 1.821, 24.491], [7.494, 6.794, 18.881], [2.042, 0.681, 24.908], [2.503, 0.828, 17.568], [5.541, 3.119, 24.876], [2.092, 9.618, 21.358], [2.052, 8.374, 24.854], [3.811, 8.323, 22.903], [0.288, 1.822, 24.49], [5.16, 7.01, 20.614], [3.802, 7.076, 24.491], [1.698, 1.735, 21.068], [9.048, 8.372, 24.868], [8.04, 3.645, 12.394], [2.048, 5.934, 24.914], [2.036, 3.121, 24.857], [5.548, 9.736, 23.387], [3.915, 8.728, 20.778], [9.044, 0.676, 24.916], [3.797, 0.351, 23.096], [5.552, 8.372, 24.866], [5.983, 3.284, 19.467], [7.18, 0.384, 20.743], [5.547, 4.485, 23.399], [2.518, 7.236, 20.48], [3.695, 5.546, 19.932], [8.875, 4.837, 21.246], [7.049, 5.578, 17.306], [5.539, 0.676, 24.914], [5.708, 1.823, 20.975], [9.112, 7.275, 20.736], [7.291, 1.822, 24.498], [6.044, 4.633, 21.062], [9.043, 9.735, 23.389], [0.358, 9.289, 19.246], [9.05, 5.929, 24.92], [3.801, 3.072, 22.91], [3.874, 0.267, 19.989], [3.799, 5.598, 23.106], [3.612, 1.954, 21.109], [1.535, 8.143, 16.666], [2.792, 6.068, 18.279], [3.279, 3.848, 16.197], [9.035, 3.119, 24.874], [7.289, 3.069, 22.913], [2.046, 9.74, 23.383], [9.051, 10.278, 21.312], [0.294, 5.597, 23.105], [7.19, 6.358, 20.922], [1.862, 4.876, 21.105], [0.037, 5.603, 20.495], [3.891, 3.443, 19.876], [7.54, 3.693, 17.991], [9.386, 2.062, 16.904], [10.351, 6.913, 16.302], [1.244, 5.775, 15.033], [0.291, 8.322, 22.906], [7.3, 7.076, 24.498], [1.802, 7.842, 18.631], [7.301, 8.32, 22.908], [7.9, 6.308, 13.665], [4.045, 0.19, 18.065], [9.202, 8.492, 16.93], [8.026, 1.182, 14.043], [0.502, 5.748, 12.325], [5.298, 1.555, 18.218], [8.822, 5.679, 16.25], [3.719, 3.602, 13.341], [0.044, 6.712, 18.579], [4.816, 9.883, 16.67], [9.23, 2.719, 18.555], [3.687, 6.511, 15.916], [8.773, 1.819, 12.627], [8.147, 7.943, 11.692], [0.607, 0.099, 16.02], [10.21, 4.155, 18.986], [10.256, 1.438, 19.284], [10.383, 2.148, 13.107], [5.374, 5.024, 18.474], [7.083, 0.526, 16.511], [7.691, 1.792, 10.941], [7.558, 9.815, 19.08], [3.709, 2.675, 15.002], [7.84, 2.102, 19.72]]}, "structure_after_r2SCAN": {"cell_angstrom": [10.5, 10.5, 30.0], "elements": "O O O O O O Si Si Si O O O Si O Si Si Si Si O O O O O Si O O O Si O O Si O O O Si O O O Si O O Si O O O O O Si Si O Si O O O O O Si O O Si O Si O Si Si Si O O Si O O O O Hf Hf O Hf Hf O O Hf O O O Hf O O O O O O O Hf O Hf O O O O O Hf Hf O O O Hf Hf Hf O Hf O Hf O O O Hf O Hf O O O O O Hf O O O O O Hf O O Hf O Hf O O O Hf O O Hf Hf O Ba W O O O O O O O O W Ba W O Ba O O O O Ba O O W O", "tags": "110011000000110100011000011101011011011011000001000010111000010101010111122221121222212121222121212221222112111121121212212111122212111111112212111111111111111111111111", "positions_angstrom": [[10.537, 7.522, 14.16], [2.312, 5.502, 10.236], [2.245, 6.961, 5.864], [9.739, 0.756, 5.078], [1.147, 1.088, 10.96], [7.442, 9.872, 9.739], [4.377, 3.445, 6.646], [8.325, 4.834, 6.426], [2.793, 5.748, 6.792], [3.972, 4.904, 6.013], [1.731, 2.239, 8.716], [9.006, 8.667, 5.405], [7.941, 9.431, 11.247], [4.093, 8.793, 18.453], [6.05, 4.673, 8.654], [5.176, 10.325, 11.953], [5.438, 9.182, 6.482], [8.047, 7.608, 6.202], [8.058, 1.578, 6.848], [3.13, 2.761, 10.982], [3.485, 7.702, 10.569], [2.16, 9.079, 7.615], [0.265, 2.458, 6.654], [9.608, 6.411, 8.437], [4.755, 3.789, 8.206], [5.575, 3.48, 11.512], [2.599, 7.162, 13.06], [0.51, 10.144, 11.117], [3.973, 8.956, 5.806], [7.2, 4.138, 9.668], [6.451, 1.424, 6.726], [4.964, -0.003, 10.356], [6.562, 6.124, 15.584], [10.213, 9.863, 7.285], [0.763, 5.243, 10.736], [0.616, 3.631, 10.614], [1.187, 9.284, 5.207], [2.523, 1.037, 14.555], [4.279, 2.728, 12.112], [9.506, 5.06, 7.538], [9.975, 5.871, 9.935], [1.17, 6.504, 13.583], [5.422, 9.258, 8.125], [1.712, 4.614, 7.264], [3.032, 2.526, 6.532], [6.487, 8.022, 6.076], [5.645, 2.652, 6.014], [3.62, 6.342, 9.674], [9.346, 2.083, 5.988], [3.34, 6.514, 8.105], [2.411, 8.58, 6.079], [6.914, 4.845, 7.273], [6.734, 9.961, 12.25], [8.411, 7.38, 7.811], [0.342, 9.46, 9.698], [9.41, 10.457, 11.676], [1.688, 2.456, 10.321], [0.404, 7.352, 8.208], [8.251, 6.157, 5.489], [1.647, 2.975, 7.286], [6.047, 0.08, 5.922], [2.94, 8.323, 11.988], [5.942, 1.275, 8.259], [7.104, 3.309, 11.043], [10.173, 9.781, 5.664], [6.005, 10.376, 9.134], [8.738, 3.546, 5.504], [4.184, 9.193, 12.539], [0.667, 8.96, 8.228], [5.195, 5.791, 9.602], [1.554, 9.204, 11.912], [4.718, 1.237, 12.56], [5.443, 1.618, 15.251], [2.613, 4.427, 23.156], [9.61, 4.421, 23.162], [0.861, 0.285, 22.865], [0.867, 7.01, 24.258], [9.547, 8.363, 18.909], [6.266, 9.563, 21.097], [7.864, 5.536, 22.878], [1.072, 0.174, 20.533], [7.864, 0.287, 22.871], [6.116, 5.866, 24.689], [0.846, 3.007, 22.674], [4.363, 1.757, 24.257], [8.02, 6.831, 18.749], [2.611, 0.617, 24.674], [3.459, 0.837, 16.99], [6.11, 3.055, 24.642], [2.671, 9.597, 21.115], [2.622, 8.31, 24.621], [4.38, 8.259, 22.669], [0.858, 1.758, 24.256], [5.72, 6.962, 20.414], [4.371, 7.012, 24.257], [2.245, 1.711, 20.794], [9.617, 8.308, 24.634], [8.136, 3.711, 12.286], [2.617, 5.87, 24.68], [2.605, 3.057, 24.624], [6.117, 9.672, 23.153], [4.474, 8.657, 20.542], [9.613, 0.612, 24.682], [4.366, 0.287, 22.863], [6.121, 8.308, 24.632], [6.58, 3.227, 19.339], [7.745, 0.352, 20.553], [6.116, 4.421, 23.165], [3.082, 7.158, 20.295], [4.267, 5.44, 19.802], [9.43, 4.768, 21.012], [7.487, 5.618, 17.217], [6.108, 0.612, 24.68], [6.271, 1.768, 20.797], [9.662, 7.228, 20.619], [7.86, 1.758, 24.264], [6.55, 4.603, 20.892], [9.612, 9.671, 23.155], [0.98, 9.238, 18.999], [9.62, 5.865, 24.686], [4.371, 3.008, 22.676], [4.458, 0.227, 19.706], [4.368, 5.534, 22.872], [4.167, 1.863, 20.901], [2.042, 7.916, 16.466], [3.313, 5.896, 18.139], [3.341, 3.385, 16.215], [9.604, 3.055, 24.64], [7.859, 3.005, 22.679], [2.615, 9.676, 23.149], [9.634, 10.157, 21.042], [0.863, 5.533, 22.872], [7.745, 6.344, 20.776], [2.447, 4.784, 20.923], [0.612, 5.536, 20.334], [4.477, 3.335, 19.673], [8.143, 3.79, 17.98], [9.833, 2.147, 16.706], [10.744, 6.86, 16.214], [1.453, 5.618, 14.882], [0.861, 8.258, 22.672], [7.869, 7.012, 24.264], [2.384, 7.681, 18.417], [7.87, 8.256, 22.674], [8.206, 6.262, 13.589], [4.816, 0.089, 17.841], [9.696, 8.505, 16.836], [8.146, 1.311, 13.939], [0.565, 5.718, 12.271], [6.088, 1.413, 18.044], [9.21, 5.646, 16.116], [3.862, 3.41, 13.518], [0.535, 6.658, 18.443], [5.714, 9.562, 16.706], [9.788, 2.72, 18.384], [4.002, 5.879, 15.708], [8.894, 1.89, 12.512], [8.374, 7.975, 11.545], [1.082, 0.031, 16.405], [10.87, 4.08, 18.807], [10.835, 1.327, 18.946], [10.474, 2.328, 12.982], [5.875, 4.943, 18.312], [7.798, 0.26, 16.323], [7.709, 1.817, 10.888], [8.121, 9.787, 18.894], [3.794, 2.192, 15.029], [8.473, 2.08, 19.611]]}, "run_times": ["melt and quench of 2 cells with the learned potential PET-MAD, 64 runs (168 atoms): 2,217 to 6,016 s each on 4 vCPUs (AMD EPYC, Intel Xeon).", "r²SCAN relaxation, 128 runs (168 atoms): 144 to 1,282 s each on 16 vCPUs (AMD EPYC, Intel Xeon).", "HSE06 single point, 4 runs (168 atoms): 447 to 1,241 s each on 16 vCPUs (AMD EPYC, Intel Xeon)."]}